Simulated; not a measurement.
{"fragment": "AlH3(N(CH3)3)", "formula": "AlC3H12N", "covered_by": "Al*, 12 in the cell, or 12.8 a nm²", "face": "NiAl(110)", "about": "Part of a network of reactions for the thermal atomic layer deposition of NiAl on itself. The slab was cut from the crystal at rev-vdW-DF2's lattice (a = 2.881 Å), and is 6.2 Å thick, with its lowest 50% of atoms held and Al and Ni outermost. In rev-vdW-DF2 it had the lowest surface energy of 8 endings of 5 low-index faces that aren't polar, each in its smallest cell, at chemical potentials midway between those of the film's equilibria with its two neighbouring solids. In rev-vdW-DF2's tests of this slab with Cl, CO and an adatom, a finer k-mesh than the energies' moved an energy of adsorption by up to 0.02 eV (1.2%), a wider cell (where the site was the same) by 0.01 eV (1.1%), and more held layers by 0.04 eV (2.9%), where the percentages are of those energies' mean size.", "method": "Plane-wave PAW DFT in our DFT code. rev-vdW-DF2 made the structures and vibrations, from starts that learned potentials proposed, and r²SCAN+rVV10, optB88-vdW and RPBE are single points on those structures. optB88-vdW is close kin to rev-vdW-DF2, so their agreement shows little. RPBE has no dispersion, so it binds large fragments too weakly, to the slab and to each other. A star marks what is adsorbed. Energies are electronic, with no zero-point energy unless they say so. PET-MAD ran with D3 dispersion. The slab is Al32Ni32, with its lowest 32 atoms held, in a cell of 0.94 nm² by 27.5 Å, with a dipole correction. Its k-mesh is 2×2 shifted for structures and 3×3 for energies, which are extrapolated from a Gaussian smearing of 0.2 eV. Each energy had a search for lower electronic states. rev-vdW-DF2's also tested for a magnet, and the other methods have spin only where it found one. In a bond or a structure the slab's atoms are marked (s) and the layer's (l), and z is from the slab's highest atom under the layer alone. Atoms count as bonded within 1.22 times the sum of their covalent radii plus 0.1 Å, and hollows of different stacking aren't told apart. Wavenumbers are with the slab held still, so by the reduced mass the stretch of a bond to one of its atoms is too low, by up to about half where that atom is much the lighter. The layer is held still too, so the stretch of a heavy atom's bond to one of its light atoms can be several times too low. The layer serves as the surface. Its atoms stay near their places in the lowest arrangement found in which all touch the slab, and none of the slab's moves by over about 1.8 Å. Each energy is taken against that layer alone. Whatever the equation names is added to the whole layer. Whether such a layer would form, or last at a process's temperature, isn't tested here.", "the_layer_alone_in_rev-vdW-DF2": {"copies_by_their_bonds": {"Al to 2 Al and 2 Ni": 8, "Al to 2 Al": 4}, "contacts_of_bonding_length_between_copies": {"Al–Al": 24}}, "known_errors": ["Against 9 binding energies of H, O and small molecules on Ru, Rh and Ir, derived from measurements, the mean absolute error was 0.33 eV (29% of the mean size) in rev-vdW-DF2, 0.49 (43%) in r²SCAN+rVV10, 0.33 (29%) in optB88-vdW and 0.29 (25%) in RPBE. In rev-vdW-DF2, all of them were too strong. RPBE's error is mostly that of NH₃ and two alkanes, which it binds too weakly or not at all. In rev-vdW-DF2, 7 differences between them of over 0.2 eV (0.61 on average) were 25% off, and 100% had the right sign. So rev-vdW-DF2 missed our pass mark (0.2 eV and 25%, with differences under 50% off and 85% right in sign). Trends between faces are barely tested. No measured case had a halogen, a precursor or a large ligand, or was on Mo or a compound.", "In all 26 whole reactions that were checked against tabulated enthalpies (of metal halides, carbonyls and RuO₄), all four methods put the way from the gaseous precursor to the film too far uphill, by a mean 1.6 to 1.9 eV a molecule (47% to 57% of the mean size). Their spread doesn't show this error, and how it's shared among the steps is unknown.", "That check is of clean faces. Among spectators only two values were checked, water's binding among O on Ru and CO's barrier to burning among O on Rh (with 0.44 of a layer, against the measured 0.5), and the mean absolute error was 0.18 eV (20% of the mean size) in rev-vdW-DF2, 0.33 (37%) in r²SCAN+rVV10, 0.18 (21%) in optB88-vdW and 0.27 (30%) in RPBE. These are too few for a pass.", "A lower arrangement may exist. A fragment that is no step's reactant has seldom had such a start.", "Of 161 random states and tops on covered faces, a search twice as long from another seed found one lower by over 0.1 eV for 29 (18%), by 1.12 eV at most, and only a higher one for 25. It found one for 1 of the 2 that had none.", "In 14 random cases with no spin in the narrower cells, VASP's r²SCAN+rVV10 gave the saddles' heights over their two ends within 0.008 eV of this program's on average (1.0% of their mean size), and 0.04 eV at worst."], "search": "The learned potential PET-MAD relaxed 112 starts, and then 96 changes to the lowest. The starts brought the free molecule down onto the layer, and as that could bond its centre to the surface, 72 more were docked. Another learned potential relaxed the lowest again, with more starts. DFT relaxed 5 of the proposed structures.", "reaction": "AlH3(N(CH3)3)(g) → AlH3(N(CH3)3)*", "its_energy_eV": {"covered": {"rev-vdW-DF2": -1.07, "r²SCAN+rVV10": -1.23, "optB88-vdW": -1.1, "RPBE": -0.41, "range": "0.82 eV, 86% of their mean size (0.16 eV without RPBE)", "signs": "agree"}, "clean": {"rev-vdW-DF2": -1.94, "r²SCAN+rVV10": -2.34, "optB88-vdW": -1.83, "RPBE": -1.05}}, "rise_from_the_clean_face_eV": {"rev-vdW-DF2": 0.87, "r²SCAN+rVV10": 1.11, "optB88-vdW": 0.73, "RPBE": 0.64, "range": "0.47 eV, 56% of their mean size (0.38 eV without RPBE)", "signs": "agree"}, "in_rev-vdW-DF2": {"bonded": "Al to 4 Al; H to 1 Al (×2)", "bonded_on_the_clean_face": "Al to 2 Al and 2 Ni; H to 1 Ni (×2)", "bonds_to_the_slab_Å": {"Al1–Al(l)": [2.75, 2.75, 2.96, 3.16], "H15–Al(l)": [1.72], "H16–Al(l)": [1.72]}, "own_bonds_Å": {"Al1–N6": 2.12, "C2–N6": 1.49, "N6–C7": 1.49, "N6–C11": 1.49, "Al1–H15": 1.79, "Al1–H16": 1.79, "Al1–H17": 1.6}, "bader_charge_e": -0.52, "bader_charges_e": {"Al1": 1.96, "C2": 0.29, "N6": -1.11, "C7": 0.28, "C11": 0.28}, "work_function_eV": {"the_layer_alone": 4.4, "with_it": 3.22}, "wavenumbers_cm-1": "45 59 66 87 135 159 237 243 277 277 302 314 412 418 468 493 558 652 703 802 972 978 1031 1065 1071 1081 1081 1208 1221 1222 1386 1390 1410 1422 1426 1428 1429 1446 1449 1453 1457 1814 2920 2923 2929 2996 2998 3017 3044 3046 3050", "structure_Å": "Al1 0.00 0.00 4.68; C2 -0.73 -1.00 7.30; H3 -1.10 0.02 7.47; H4 0.35 -1.01 7.48; H5 -1.23 -1.69 8.00; N6 -1.01 -1.41 5.90; C7 -2.48 -1.41 5.69; H8 -2.96 -2.13 6.37; H9 -2.88 -0.40 5.88; H10 -2.70 -1.69 4.65; C11 -0.52 -2.80 5.70; H12 -0.70 -3.11 4.66; H13 0.56 -2.84 5.90; H14 -1.05 -3.49 6.38; H15 1.35 -1.17 4.61; H16 -1.55 0.89 4.60; H17 0.70 0.99 5.73; Al(l) 1.62 -1.37 2.93; Al(l) -0.92 -1.31 1.97; Al(l) -1.82 1.07 2.92; Al(l) 0.72 1.01 1.99"}, "run_times": ["a search for a fragment's layers with the learned potential PET-MAD (84 atoms): 852 s on 16 vCPUs (AMD EPYC).", "anneals by molecular dynamics, and relaxations with a learned potential, and not DFT (76 atoms): 113 s on one shared H100.", "relaxations with a learned potential, and not DFT, 2 runs (76 to 93 atoms): 1 to 10 s each on one shared H100.", "rev-vdW-DF2 relaxation of a slab in our DFT code, 10 runs (76 to 93 atoms): 21 to 633 s each on 16 vCPUs (AMD EPYC, Intel Xeon).", "rev-vdW-DF2 single point on a slab in our DFT code, with a search for lower electronic states, 5 runs (76 to 93 atoms): 25 to 753 s each on 16 vCPUs (AMD EPYC, Intel Xeon).", "a search for a fragment's poses with the learned potential PET-MAD (93 atoms): 1,294 s on 16 vCPUs (Intel Xeon).", "r²SCAN+rVV10 single point on a slab in our DFT code, with a search for lower electronic states, 2 runs (76 to 93 atoms): 127 to 174 s each on 16 vCPUs (Intel Xeon).", "optB88-vdW single point on a slab in our DFT code, with a search for lower electronic states, 2 runs (76 to 93 atoms): 31 to 67 s each on 16 vCPUs (AMD EPYC, Intel Xeon).", "RPBE single point on a slab in our DFT code, with a search for lower electronic states, 2 runs (76 to 93 atoms): 27 to 29 s each on 16 vCPUs (AMD EPYC).", "rev-vdW-DF2 force constants of an adsorbate by finite differences in our DFT code, 3 runs (93 atoms): 430 to 494 s each on 16 vCPUs (AMD EPYC)."]}